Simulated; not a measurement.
{"formula": "CoNi2Zn", "space_group": "Pmmm", "property": "orbital make-up of the electronic states", "method": {"name": "r²SCAN, with Löwdin's projections of the states", "program": "our DFT code", "known_error": "In our tests on 61 crystals, our DFT code and VASP agreed within 0.05 eV on a centre and 1 point on a share nine times in ten, but another choice of orbitals often changes a share by 10 to 60% of itself, and typically moves a centre by 0.1 eV, or by 0.3 for an early metal's d and 0.7 for a metal's p."}, "notes": ["Our DFT code projects the states on free atoms' orbitals, made orthogonal by Löwdin's method, and our own script averages over energy, so counts and shares are approximate.", "A shell's centre is the mean energy of the middle 80% of its filled states, over all its element's atoms, and its marks are the means around their 10% and 90% points. Its count includes its share of the bonds, so a formally empty shell has one too.", "In our tests against measurement (in arXiv:1505.05245 and arXiv:2007.11150), r²SCAN put the d states of Zn and Cd 1.6 to 3.2 eV too high.", "Energies are from the Fermi level, and states are counted down to −12 eV, or −17 for Zn 3d. A shell may have gaps between its marks, so its centre is a mean and needn't be a level. Weight in a distant band can pull a mark far out, and the centre too.", "Densities of states are of both spins, and are converged to about 5%, except beside narrow peaks and in dips. Those at the Fermi level are averaged over about 0.1 eV, so beside a steep edge they take in its tail.", "The rest of the states lies in shells that aren't named, such as most elements' outer s, or in no orbital, as between the atoms. Most metals' empty p shells aren't projected on, so their neighbours' counts and shares take in part of that weight.", "The remaining notes are on the crystal's structure and ground state.", "r²SCAN puts the magnetic metals Cr, Fe and Co too low in energy beside many of their compounds, so one that has been made can seem unstable, most of all where that element is among its competing phases.", "r²SCAN can give a metal moments that are too large, or that the real one lacks, and can choose the wrong order."], "caution": "The crystal's structure or ground state is in some doubt; see the notes after the results.", "values": {"filled_shells": {"Co 3d": {"electrons_per_atom": 7.7, "centre_eV": -2.97, "lower_mark_eV": -4.8, "upper_mark_eV": -0.8}, "Ni 3d": {"electrons_per_atom": 8.9, "centre_eV": -2.1, "lower_mark_eV": -3.9, "upper_mark_eV": -0.8}, "Zn 3d": {"electrons_per_atom": 10.0, "centre_eV": -7.56, "lower_mark_eV": -8.0, "upper_mark_eV": -6.8}}, "states_at_the_fermi_level_per_eV_per_atom": 0.72, "mean_states_per_eV_per_atom_in_ranges_from_the_fermi_level": {"−1.5 to 0 eV": 1.3, "−0.3 to 0 eV": 0.68, "0 to 0.3 eV": 0.7, "0 to 1.5 eV": 0.66}, "shares_at_the_fermi_level_percent": {"Ni 3d": 50, "Co 3d": 35, "Zn 3d": 1, "the rest": 15}, "states_at_the_fermi_level_per_eV_per_atom_of_its_element": {"Co 3d": 1.0, "Ni 3d": 0.71, "Zn 3d": 0.016}}, "structure": {"cell": {"a": 2.54, "b": 3.458, "c": 5.094}, "sites": [["Co", "1a", 0, 0, 0], ["Ni", "2t", 0.5, 0.5, 0.2407], ["Zn", "1c", 0, 0, 0.5]], "relaxed_in": "r²SCAN", "starting_structure": "a calculated one from the Alexandria database"}, "ground_state": {"method": "r²SCAN", "program": "our DFT code", "energy_above_hull_meV_per_atom": 72, "magnetic_order": "ferromagnetic", "kind_of_order_is_decided_in_this_method": false}, "notes_on_the_results": {"notes": ["Within 1.5 eV of the Fermi level the density of states, per eV and atom and averaged over about 0.1 eV, is highest (2.22) at the lower end of that range. Within 1.5 eV of the Fermi level it is lowest (0.39) at +1.30 eV.", "The remaining notes are on the crystal's structure and ground state.", "The magnetic order is undecided, since the lowest states are too close to rank with confidence."]}, "run_times": {"this_property": ["Our DFT code, r²SCAN single point with density of states (4 atoms, 980 k-points, 6,422-point k-mesh for the density of states, spin-polarised): 40 s on 16 vCPUs (Intel Xeon)."]}}